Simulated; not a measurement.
{"formula": "Bi2Te3", "space_group": "R-3m", "property": "the optical frequencies, with the atoms that move in each", "method": {"name": "lattice dynamics at Γ, starting from the crystal as relaxed in MS2", "program": "VASP 6.6.1", "run_in": "MS2", "as_run": ["VASP calculated the vibrations at Γ from displacements in MS2, for the relaxed crystal."], "in_general": "The harmonic frequencies at the zone centre of the primitive cell are calculated in the ground state's own method and magnetic order, for a metal or an insulator. They leave out the longitudinal shift, anharmonicity and the rest of the zone, so they can't show that a crystal is stable. Against 15 or more crystals' measurements, r²SCAN's and HSE06's highest frequency was typically 2 or 3% off, more if soft. Our DFT code gives the force constants, or VASP the forces on displaced atoms, from which our own scripts take them. The scripts impose the crystal's symmetry and the acoustic sum rule, and find the modes."}, "notes": ["VASP calculated the vibrations at Γ from displacements in MS2, for the relaxed crystal."], "structure": {"cell": {"a": 4.368, "c": 31.734}, "sites": [["Bi", "6c", 0, 0, 0.3971], ["Te", "3a", 0, 0, 0], ["Te", "6c", 0, 0, 0.2156]], "relaxed_in": "MS2", "starting_structure": "a measured one from the Crystallography Open Database"}, "values": {"lowest_optical_vibration_at_Γ_in_cm⁻¹": 37, "highest_vibration_at_Γ_without_the_longitudinal_shift_in_cm⁻¹": 142}, "notes_on_the_results": {"notes": ["Optical vibrations at Γ in cm⁻¹, each with the element that has the largest share of its kinetic energy: 37 (×2, 71% Bi), 55 (51% Bi), 70 (×2, 56% Te), 102 (×2, 96% Te), 109 (×2, 71% Te), 110 (97% Te), 136 (55% Te), 142 (51% Te). In a polar crystal these are the transverse frequencies.", "Each element's frequency in cm⁻¹, if one of its atoms moved in every primitive cell, all in step, with the other atoms held, as a root mean square over sites and directions: Bi 75 and Te 92. The root mean square of all the frequencies at Γ, with the three acoustic ones as zero, is 86 cm⁻¹."]}, "run_times": {"this_calculation": ["VASP, MS2 forces in one displaced cell for Γ phonons, 10 runs (5 atoms): from 2.9 min (338 k-points) to 10 min (968 k-points) on 16 vCPUs, summing to 54 min."]}}